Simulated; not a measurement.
{"material": "amorphous Zn₄₀In₂₈Sn₂₅Ga₇ oxide", "nominal_atomic_percent": {"Ga": 2.89, "In": 11.55, "O": 58.76, "Sn": 10.31, "Zn": 16.49}, "how_its_cells_were_made": "The learned potential PET-MAD-S 1.6 cooled 6 melts of about 97 atoms (starting temperature 3300 to 4100 K) at 73 to 91 K/ps, with its pressure corrected to DFT's, to 45% of their starting temperature, and then to 300 K in a few ps. VASP, in r²SCAN+rVV10 without spin, then relaxed each glass's atoms and volume at 0 K. Springs kept the hot anions from pairing. So fast a quench leaves more disorder than a real glass has, and the composition may really crystallise or unmix.", "cell": "Number 6 of 6. One cell's values scatter about the glass's.", "atoms_in_the_cell": {"Ga": 3, "In": 11, "O": 57, "Sn": 10, "Zn": 16}, "structure": {"method": "A learned potential's quench, last relaxed in r²SCAN+rVV10 by our DFT code.", "cubic_cell_side_angstrom": 10.888, "positions_angstrom": {"Ga": [[4.37, 1.82, 5.8], [7.87, 4.84, 7.72], [9.86, 4.3, 5.16]], "In": [[6.36, 2.14, 8.88], [8.26, 7.44, 10.05], [9.58, 1.18, 5.74], [3.25, 6.63, 8.85], [3.41, 9.66, 1.18], [10.74, 6.36, 7.58], [0.26, 10.36, 3.67], [1.72, 2.87, 4.51], [2.98, 6.3, 4.91], [2.85, 3.54, 0.18], [9.43, 1.44, 8.87]], "O": [[8.94, 5.86, 8.93], [9.99, 6.38, 1.3], [0.14, 1.44, 4.25], [1.66, 6.95, 1.84], [9.2, 9.95, 4.86], [5.13, 2.69, 7.29], [5.83, 3.13, 10.62], [10.24, 8.49, 7.24], [7.5, 8.56, 8.36], [8.77, 3.94, 0.65], [1.51, 7.57, 8.32], [5.57, 2.36, 4.43], [2.11, 10.43, 8.32], [7.03, 6.25, 0.63], [3.86, 4.27, 5.23], [3.76, 5.47, 10.68], [4.32, 6.59, 6.71], [6.98, 8.02, 5.82], [6.69, 8.99, 3.03], [4.58, 10.71, 2.65], [10.13, 9.16, 2.37], [0.61, 3.97, 5.9], [3.78, 10.86, 10.31], [3.14, 1.38, 4.17], [4.08, 3.42, 1.98], [4.52, 8.33, 8.72], [2.08, 9.84, 2.86], [7.51, 9.03, 0.26], [2.17, 2.4, 9.38], [10.25, 8.08, 10.15], [4.47, 7.99, 0.95], [0.04, 1.77, 7.39], [2.24, 1.59, 1.06], [0.9, 4.27, 0.55], [5.9, 0.12, 8.47], [8.66, 2.91, 5.23], [1.98, 4.67, 3.48], [6.7, 4.86, 6.13], [4.24, 10.84, 6.21], [6.93, 4.23, 2.96], [8.58, 0.2, 7.28], [8.17, 3.1, 8.26], [9.92, 4.63, 3.33], [6.12, 5.47, 8.56], [8.09, 6.77, 3.44], [2.55, 2.18, 6.47], [0.28, 4.61, 8.67], [3.06, 4.67, 8.02], [9.17, 5.58, 6.3], [10.8, 0.19, 9.78], [7.58, 1.37, 2.31], [3.83, 8.34, 4.68], [1.49, 10.07, 5.48], [4.58, 6.14, 3.33], [1.12, 6.73, 5.66], [1.58, 9.42, 0.14], [7.83, 1.1, 10.13]], "Sn": [[0.25, 8.16, 1.0], [4.88, 4.67, 7.02], [8.46, 9.18, 6.68], [8.31, 5.35, 2.01], [3.33, 10.22, 4.41], [4.12, 10.23, 8.36], [0.59, 5.25, 2.21], [1.8, 0.59, 10.26], [5.02, 4.15, 3.55], [1.49, 3.38, 7.73]], "Zn": [[10.09, 4.58, 10.28], [5.91, 7.56, 7.54], [8.56, 8.65, 3.35], [6.3, 8.01, 1.33], [5.63, 7.95, 4.23], [0.42, 9.21, 8.99], [6.53, 10.8, 2.54], [1.28, 8.44, 6.43], [3.6, 6.43, 1.56], [5.8, 5.04, 10.5], [1.5, 0.57, 6.81], [7.62, 6.2, 5.16], [7.47, 2.44, 0.71], [7.46, 2.5, 3.83], [7.09, 10.18, 9.74], [3.76, 1.56, 2.29]]}}, "density": {"method": "The volume that VASP's r²SCAN+rVV10 gave after the learned potential's quench.", "known_error": "It was 4% from the measured density (root mean square) in 45 oxide glasses and dense films.", "g_per_cm3": 5.94}, "thermal_conductivity": {"method": "Calculated by the harmonic theory of Allen and Feldman, in r²SCAN+rVV10 without spin, by our plane-wave PAW DFT code. That relaxed the cell's atoms again at its volume, to 0.003 eV/Å, and found its force constants by perturbation theory, at 500 eV and Γ. They were interpolated to 4×4×4 wavevectors, with the long-ranged forces of the Born charges. A mode's diffusivity sums its couplings to the others by the heat flux, and we gave that sum's delta function a Gaussian's standard deviation of 0.99 meV, which is four spacings of the lower half of the modes. The modes have Bose–Einstein statistics, and the structure is frozen at every temperature. Anharmonicity, the long free paths of sound waves, any electrons' heat and a film's interfaces are left out.", "known_error": "It usually reads low, and it failed its check on films. For about 55 bulk oxide glasses at room temperature, it gave a median 0.8 of the measured value, and 0.65 to 1.1 for eight in ten. About a quarter of those were measured as diffusivities, which we multiplied by our own heat capacities. For 19 oxide and nitride films the median was 0.8 too, but that range was 0.5 to 1.6, and it predicted the changes between one laboratory's films no better than assuming none. In–Zn and In–Ga–Zn oxides read 0.45 to 0.75, and no oxide of Hf or Zr could be checked. Other temperatures are nearly unchecked, and the cold values can be much lower still, as Si₃N₄'s was at 100 K.", "at_300_k_w_per_m_k": 0.717, "along_x_y_and_z_at_300_k_w_per_m_k": [0.685, 0.752, 0.714], "by_temperature_w_per_m_k": {"100 K": 0.419, "150 K": 0.54, "200 K": 0.622, "250 K": 0.678, "300 K": 0.717, "400 K": 0.765, "500 K": 0.791, "600 K": 0.807}}, "dielectric_response": {"method": "Perturbation theory in r²SCAN+rVV10 by our DFT code, on a shifted 2×2×2 mesh, with the ions' part from the harmonic modes at Γ. One soft mode can dominate that part in a cell.", "known_error": "These weren't themselves checked against measurements. In 356 oxide cells both constants were a median 2% above those of a method in VASP, whose static constant erred by about 25% against measured oxides. That one was 1.6 to 1.8 times too high for five of nine films with much La or Zr, and only 0.4 to 0.6 of the four highest measured constants, those of Nb₂O₅, SrTa₂O₆, LaLuO₃ and a bismuth borate.", "electronic_dielectric_constant": 4.15, "static_dielectric_constant": 12.0, "mean_born_charges_e": {"Ga": 3.02, "In": 3.18, "O": -2.04, "Sn": 3.88, "Zn": 2.1}}, "run_times": ["r²SCAN+rVV10 relaxation, perturbation theory with a field and Allen–Feldman sums in our DFT code (97 atoms): 703 s on 16 vCPUs (AMD EPYC)."]}